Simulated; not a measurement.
{"defect": "Si in place of Zn", "passivant": "H", "place": "2.3 Å into the amorphous InGaZn₄O₇ from interface 1, amorphous InGaZn₄O₇ under amorphous HfO₂", "stack": "amorphous HfO₂ on amorphous InGaZn₄O₇", "series": ["H beside an impurity on one Zn site of amorphous InGaZn₄O₇ (at Zn28) in a stack of amorphous HfO₂ on amorphous InGaZn₄O₇, by the impurity"], "model": "The clean cell has 263 atoms and is 11.0 × 11.0 Å in the plane. It repeats 14 Å of amorphous InGaZn₄O₇ and 12 Å of amorphous HfO₂, with no vacuum. The periodic stack has 14 Å of amorphous InGaZn₄O₇ and 12 Å of amorphous HfO₂, with two abrupt interfaces and no hydrogen. Both glasses were melted and quenched together, with walls to keep their cations from mixing, on the learned potential NEP89, and then annealed on the learned potential PET-MAD, while a restraint kept the layers from polarising along the normal. This one was chosen from 10 that r²SCAN relaxed, by their energies, gaps, built-in fields and odd coordinations. r²SCAN aged it by keeping whichever of 560 local disturbances lowered it, and relaxed its atoms and its period at a fixed area. It is one model of many possible local structures.", "method": "Plane-wave PAW DFT in our DFT code, with waves that fade out about a cutoff of 510 eV and end at 561, the one k-point (¼, ¼, ¼) and 0.01 eV of Gaussian smearing. The meta-GGA r²SCAN and the screened hybrid HSE06 each relaxed all the atoms, at a fixed lattice. The learned potential PET-MAD, which knows no charge, relaxed 50 starts of the bare defect and 84 with the passivant, and proposed their forms. Rough neutral single points, and then the relaxed states' orbitals, suggested which charges could be stable with the Fermi level between about 0.0 and 2.7 eV on HSE06's scale below. No charge past ±4 was tried, nor past ±2 in a cell that differs from the clean one only by an O atom or an added H. r²SCAN relaxed the likeliest forms, and any that were built by rule, with the charge +2, +1 or 0 when bare and +3, +1 or 0 with the passivant. In each charge that the bare defect or the passivated one held, it also relaxed any new form among the lowest two that another learned potential found from those forms and 32 or more distortions. For the bare and the passivated defect that search had two rounds, whose starts and forms are counted together, repeats included. The second had more and other distortions, and handed up to twice as many forms to r²SCAN. HSE06 relaxed the lowest of them, and further starts. Each charge's lowest state was then solved again with a free spin and a search for lower electronic states. A charge counts only if it stays at the defect, and its periodic images are removed by this study's own solution of Komsa and Pasquarello's model for layered dielectrics. The single points are only of the charges that HSE06 holds. So small a cell can't show a shallow level. A layer's band edges are calculated apart, in the same functional on a k-mesh, and lined up by the potential at its inner atoms. They are the bulk material's, and lack a thin layer's confinement, though a monolayer's are those of the lone sheet. A crystal's have r²SCAN's shift from spin–orbit coupling, which nothing else has, and a glass's lie in the tails of its bands. No energy has vibrations or temperature.", "known_errors": "Against 10 measured activation energies of H₂'s reaction with dangling bonds and of the H's loss, with zero-point terms, HSE06 was 0.35 eV off on average (16% of their size). That missed our marks, but beat predicting no change between like cases. The others' mean misses were: HISS 0.36 eV (17%), r²SCAN 0.39 eV (18%). At the Si and Ge of a channel, its barriers counted from H₂ in the gas were on average 0.33 eV too low (21%), and its energies to free an H atom 0.48 eV too high (18%). Some of the measured barriers count from H₂ dissolved in the oxide, which could move that first error by 0.1 eV (6%) either way. Those are all in Si, SiGe, SiC or SiO₂, and no other material's, passivant's or step's energy was checked. r²SCAN's anharmonic X–H stretches were on average 2.6% from 12 measured ones, some of them on free surfaces. That failed our check, as it did no better between like cases than predicting no change. Against 10 measured levels of dangling bonds at Si and SiC under SiO₂, HSE06 was 0.58 eV off on average (28% of the gap). That failed our check, as it did no better between like cases than predicting no change. On Si its +1/0 levels were on average 0.31 eV too low (28%), and its 0/−1 levels 0.13 eV too high (12%). On SiC those of a C adatom over a second-layer C, which may not be the measured centre, were 2.01 eV too high (62%). Against 46 measured levels of main-group defects in bulk crystals, placed in the middle of such stacks' channels, HSE06 gave a value for 43, and was 0.13 eV off on average (7% of the gap). That missed our marks, but beat predicting no change between like cases. Against 24 measured levels of transition metals placed likewise, HSE06 was 0.18 eV off on average (13% of the gap). That passed our check. Against 9 measured levels in insulators, which are less surely assigned, HSE06 gave a value for 7, and was 0.54 eV off on average (8% of the insulator's calculated gap), mostly too low. That missed our marks, but beat predicting no change between like cases. Against 36 measured valence offsets at insulators, HSE06 was 0.73 eV off on average (36% of their size), mostly too low. That missed our marks, but beat predicting no change between like cases. HSE06's isotropic hyperfine couplings were a median of 22% from 9 measured ones. That missed our marks, but beat predicting no change between like cases. A 4×4 k-mesh moved r²SCAN's formation energies of seven defects by up to 0.03 eV (about 1%) in a stack on Si that is 12 Å wide, and a Si vacancy's by 0.18 eV (about 5%) in one of 11 Å. The search for forms had one round unless the method says two, and it can miss a lower one, above all in a glass. After one round, a harder search put some charge over 0.1 eV lower in r²SCAN in 18 of 70 random defects, by 0.55 eV on average (19% of those formation energies) and up to 1.3. After two, a third round did so in 8 of 50 others, by 0.47 eV on average (23% of those formation energies) and up to 1.0. A state with fewer than two unpaired electrons had our DFT code's light search for lower electronic states, and its standard one lowered none of 180 such states. In 139 defects, VASP's r²SCAN levels on the same structures differed by 0.02 eV on average (0.8% of the first layer's HSE06 gap). In 73 cases drawn at random, a wider search from another seed found a passivated form over 0.1 eV lower in r²SCAN for 21, by up to 3.44 eV (74% of its binding energy). In 69 cases, VASP's r²SCAN binding energy on the same structures differed by 0.03 eV on average (0.5%).", "notes": ["The lone interstitial: In HSE06's charge +1 it brings the new bonds Zn64–O97 and O109–H264.", "In HSE06 the valence band of amorphous HfO₂ reaches into the gap of amorphous InGaZn₄O₇, to 0.30 eV, so a level or a Fermi level under that lies in that band.", "Bare: None of the other charges that were tried gave HSE06 a deep level in that range. This cell can't show a shallow level.", "With the passivant: Other charges were tried only in r²SCAN, which gave none that HSE06 took up. This cell can't show a shallow level.", "With the passivant: In charge +3 it lies 3.7 Å into the amorphous InGaZn₄O₇ from interface 1, amorphous InGaZn₄O₇ under amorphous HfO₂."], "conventions": "Edges, levels and orbitals count from each functional's own valence edge of amorphous InGaZn₄O₇, where that layer comes nearest to the bare defect, though a lone interstitial inside that layer counts from the edge at its own place. A built-in field makes that edge vary with depth, which moves any energy that changes the charge. A binding energy is what it takes to remove the passivant, and a reaction energy is negative where passivation gives energy off. An energy at an edge or at mid-gap has the Fermi level there in amorphous InGaZn₄O₇, and each defect in its lowest held charge. Atoms keep their numbers in the clean stack, added ones follow those, and z runs across the layers. Each near atom is at its periodic image nearest the defect, so a bond may cross the cell's edge. An IAO charge is an atom's charge in our DFT code's intrinsic atomic orbitals.", "band_edges_eV": {"HSE06": {"amorphous InGaZn₄O₇": {"valence": 0.0, "conduction": 2.47}, "amorphous HfO₂": {"valence": 0.3, "conduction": 5.86}}, "HISS": {"amorphous InGaZn₄O₇": {"valence": 0.0, "conduction": 3.4}, "amorphous HfO₂": {"valence": 0.34, "conduction": 6.7}}, "TASK": {"amorphous InGaZn₄O₇": {"valence": 0.0, "conduction": 2.25}, "amorphous HfO₂": {"valence": 0.11, "conduction": 5.43}}, "r²SCAN": {"amorphous InGaZn₄O₇": {"valence": 0.0, "conduction": 1.32}, "amorphous HfO₂": {"valence": 0.16, "conduction": 4.6}}}, "binding_energy_eV": {"against a free H atom": {"at the valence edge": {"HSE06": 4.88, "HISS": 5.4, "r²SCAN": 4.04}, "at mid-gap": {"HSE06": 3.65, "HISS": 3.71, "r²SCAN": 3.38}, "at the conduction edge": {"HSE06": 2.41, "HISS": 2.01, "r²SCAN": 2.72}}, "against interstitial H, as found at one place 5.8 Å into the amorphous InGaZn₄O₇": {"at the valence edge, where HSE06 gives that the charge +1": {"HSE06": 0.04, "r²SCAN": 0.08}, "at mid-gap, where HSE06 gives that the charge +1": {"HSE06": 0.04, "r²SCAN": 0.08}, "at the conduction edge, where HSE06 gives that the charge +1": {"HSE06": 0.04, "r²SCAN": 0.08}}}, "reaction_energy_at_mid-gap_eV": {"exchanging atoms with H₂ molecules": {"HSE06": -1.38, "HISS": -1.44}}, "effect on the gap of amorphous InGaZn₄O₇": {"bare, it has the charge +2 across the gap, as a fixed charge or an ionised donor; with the passivant, it has the charge +3 across the gap, as a fixed charge or an ionised donor": ["HSE06", "HISS", "r²SCAN"]}, "lowest_held_charges_as_the_Fermi_level_rises_through_that_gap": {"bare": {"HSE06": ["+2"], "HISS": ["+2"], "TASK": ["+2"], "r²SCAN": ["+2"]}, "passivated": {"HSE06": ["+3"], "HISS": ["+3"], "r²SCAN": ["+3"]}}, "charge_transition_levels_eV": {"bare": "No deep level was found.", "passivated": "No deep level was found."}, "agreement_of_the_functionals": {"spread_of_the_binding_energy_at_mid-gap": "0.33 eV, or 9% of HSE06's binding energy", "all_give_the_reaction_with_the_elements_one_sign": true, "all_give_one_effect_on_the_gap": true}, "bare_at_mid-gap_in_HSE06": [{"charge": "+2", "net_spin_moment_mu_B": 0, "atoms": [{"atom": "Si264", "bonds_angstrom": {"O137": 1.613, "O129": 1.634, "O122": 1.643, "O230": 1.685}, "bond_angles_degrees": [101.4, 106.0, 106.6, 113.4, 114.3, 114.8], "iao_charge": 1.68}, {"atom": "Zn37", "bonds_angstrom": {"O117": 1.976, "O127": 1.998, "O210": 2.041, "O220": 2.044}, "bond_angles_degrees": [80.2, 88.6, 102.6, 104.6, 117.6, 139.8], "iao_charge": 1.51, "iao_charge_in_the_clean_stack": 1.5}, {"atom": "O137", "bonds_angstrom": {"Si264": 1.613, "In14": 2.248}, "bond_angles_degrees": [127.0], "iao_charge": -0.92, "iao_charge_in_the_clean_stack": -1.09}, {"atom": "Hf164", "bonds_angstrom": {"O184": 1.995, "O218": 2.037, "O77": 2.084, "O72": 2.115, "O219": 2.135, "O135": 2.211}, "iao_charge": 1.54, "iao_charge_in_the_clean_stack": 1.55}, {"atom": "O233", "bonds_angstrom": {"Hf181": 1.971, "Hf182": 2.134, "Hf161": 2.165}, "bond_angles_degrees": [98.8, 123.3, 135.1], "iao_charge": -0.75, "iao_charge_in_the_clean_stack": -0.75}, {"atom": "Hf182", "bonds_angstrom": {"O213": 1.951, "O210": 2.073, "O136": 2.083, "O233": 2.134, "O199": 2.19, "O117": 2.256}, "iao_charge": 1.56, "iao_charge_in_the_clean_stack": 1.56}, {"atom": "O192", "bonds_angstrom": {"Zn26": 1.972, "Hf167": 2.025, "Hf161": 2.071}, "bond_angles_degrees": [101.8, 104.5, 149.4], "iao_charge": -0.92, "iao_charge_in_the_clean_stack": -0.91}], "new_bonds_angstrom": {"O122–Si264": 1.64, "O129–Si264": 1.63, "O137–Si264": 1.61, "O230–Si264": 1.69}, "broken_bonds_angstrom": {"Zn37–O137": 2.65, "Hf164–O233": 2.85, "Hf182–O192": 2.9}, "largest_move_of_a_host_atom_angstrom": {"within 5 Å": 0.59, "beyond": 0.3}, "included_correction_for_periodic_images_eV": 0.19}], "passivated_in_HSE06": [{"charge": "+3", "net_spin_moment_mu_B": 0, "atoms": [{"atom": "Si264", "bonds_angstrom": {"O137": 1.613, "O129": 1.623, "O122": 1.642, "O230": 1.698}, "bond_angles_degrees": [101.8, 104.8, 107.8, 113.0, 113.0, 116.0], "iao_charge": 1.67}, {"atom": "H265", "bonds_angstrom": {"O100": 0.979}, "iao_charge": 0.35}, {"atom": "Zn37", "bonds_angstrom": {"O117": 1.974, "O127": 1.997, "O210": 2.03, "O220": 2.046}, "bond_angles_degrees": [80.5, 89.0, 102.9, 105.2, 117.4, 139.7], "iao_charge": 1.51, "iao_charge_in_the_clean_stack": 1.5}, {"atom": "O137", "bonds_angstrom": {"Si264": 1.613, "In14": 2.274}, "bond_angles_degrees": [126.6], "iao_charge": -0.92, "iao_charge_in_the_clean_stack": -1.09}, {"atom": "Hf164", "bonds_angstrom": {"O184": 1.996, "O218": 2.039, "O77": 2.084, "O72": 2.111, "O219": 2.135, "O135": 2.214}, "iao_charge": 1.55, "iao_charge_in_the_clean_stack": 1.55}, {"atom": "O233", "bonds_angstrom": {"Hf181": 1.976, "Hf182": 2.133, "Hf161": 2.161}, "bond_angles_degrees": [99.1, 123.1, 134.7], "iao_charge": -0.75, "iao_charge_in_the_clean_stack": -0.75}, {"atom": "Hf182", "bonds_angstrom": {"O213": 1.948, "O210": 2.075, "O136": 2.086, "O233": 2.133, "O199": 2.184, "O117": 2.27}, "iao_charge": 1.56, "iao_charge_in_the_clean_stack": 1.56}, {"atom": "O192", "bonds_angstrom": {"Zn26": 1.964, "Hf167": 2.022, "Hf161": 2.072}, "bond_angles_degrees": [102.6, 103.4, 149.1], "iao_charge": -0.92, "iao_charge_in_the_clean_stack": -0.91}], "new_bonds_angstrom": {"Zn47–O79": 2.13, "O100–H265": 0.98, "O122–Si264": 1.64, "O129–Si264": 1.62, "O137–Si264": 1.61, "O230–Si264": 1.7}, "broken_bonds_angstrom": {"Zn37–O137": 2.66, "Hf164–O233": 2.84, "Hf182–O192": 2.91}, "largest_move_of_a_host_atom_angstrom": {"within 5 Å": 0.59, "beyond": 0.29}, "included_correction_for_periodic_images_eV": 0.42, "near_atoms_angstrom": {"Si264": [-0.13, -0.16, 1.37], "H265": [0.13, 0.16, -1.37], "O230": [-1.31, -0.86, 0.36], "O122": [1.39, -0.68, 1.05], "O137": [-0.31, 1.43, 1.17], "O100": [-0.45, 0.88, -1.7], "In21": [-2.24, 0.88, -0.45], "O124": [1.39, -1.07, -1.87], "In20": [1.28, -2.52, -0.31], "Zn59": [2.63, 0.32, -1.23], "O129": [-0.56, -0.74, 2.83], "O132": [2.18, 2.22, -1.14], "In14": [1.35, 2.95, 0.83], "Ga4": [0.62, 2.47, -2.25], "Zn47": [0.07, -0.36, -3.53], "Ga9": [3.08, -0.01, 1.9], "O68": [0.36, -3.31, 1.42], "Zn24": [-1.49, -2.6, 2.43], "O79": [1.16, 1.46, -3.8], "Zn26": [-2.35, 0.13, 3.68], "Zn37": [-1.08, 2.97, 3.2], "O117": [0.1, 1.74, 4.19], "O127": [-2.81, 1.97, 3.14], "Hf167": [0.55, -0.27, 4.73], "O220": [-1.02, 4.8, 2.29], "O192": [-1.38, -0.35, 5.32], "O210": [-1.06, 3.9, 5.0], "O199": [0.92, 0.78, 6.41], "O136": [-2.64, 1.84, 5.87], "Hf182": [-0.64, 2.31, 6.26], "Hf161": [-2.8, -0.09, 6.81], "O233": [-1.46, 1.22, 7.9], "O213": [-0.03, 3.74, 7.43], "O77": [-2.86, 3.94, 7.54], "O219": [-4.19, 0.63, 8.18], "Hf181": [-0.9, 0.87, 9.76], "Hf164": [-3.74, 2.6, 8.88], "O218": [5.42, 3.27, 8.3], "O72": [-2.2, 2.36, 10.3], "O135": [-4.71, 1.51, 10.54], "O184": [-4.08, 4.13, 10.12]}}], "hydrogen's_vibrations_in_r²SCAN": {"charge": "+3", "stretches_with_only_that_bond's_atoms_moving_per_cm": [{"bond": "O100–H265", "length_angstrom": 0.981, "with_H": {"harmonic": 3418, "anharmonic_fundamental": 3161}, "with_D": {"harmonic": 2489, "anharmonic_fundamental": 2352}}], "harmonic_modes_of_its_H_with_all_other_atoms_held_per_cm": [809, 1001, 3320], "their_zero_point_energy_eV": {"H": 0.318, "D": 0.225}}, "higher_forms_with_the_passivant": {"charge +3": {"r²SCAN": [{"eV_higher": 0.05, "net_spin_moment_mu_B": 0, "new_bonds_angstrom": {"Zn24–O78": 1.99, "Zn40–O110": 2.24, "O68–H265": 0.99, "O122–Si264": 1.65, "O129–Si264": 1.64, "O137–Si264": 1.62, "O230–Si264": 1.67}, "broken_bonds_angstrom": {"Zn24–O68": 3.02, "Zn31–O84": 2.61, "Zn37–O137": 2.63, "Zn40–O138": 3.01, "Hf182–O192": 3.12}}, {"eV_higher": 0.54, "net_spin_moment_mu_B": 0, "new_bonds_angstrom": {"In14–O111": 2.36, "O122–Si264": 1.65, "O129–Si264": 1.63, "O137–Si264": 1.62, "O143–H265": 1.0, "O230–Si264": 1.69}, "broken_bonds_angstrom": {"In14–O137": 3.42, "In14–O143": 2.59, "Zn25–O87": 2.58, "Zn32–O241": 2.41, "Zn37–O137": 2.46, "Zn48–O143": 2.98, "Hf164–O233": 2.93}}, {"eV_higher": 0.63, "net_spin_moment_mu_B": 0, "new_bonds_angstrom": {"O83–H265": 0.98, "O122–Si264": 1.63, "O129–Si264": 1.63, "O137–Si264": 1.62, "O230–Si264": 1.69}, "broken_bonds_angstrom": {"In15–O83": 3.21, "In16–O261": 2.73, "Zn32–O92": 2.51, "Zn37–O137": 2.71, "Hf182–O192": 3.09}}, {"eV_higher": 0.69, "net_spin_moment_mu_B": 0, "new_bonds_angstrom": {"Zn24–O78": 1.98, "Zn40–O110": 2.15, "O68–Si264": 1.65, "O122–Si264": 1.61, "O129–Si264": 1.63, "O137–H265": 0.97, "O230–Si264": 1.67}, "broken_bonds_angstrom": {"Ga3–O67": 2.7, "In20–O122": 2.99, "Zn24–O68": 2.92, "Zn26–O129": 2.31, "Zn36–O68": 2.86, "Zn40–O138": 3.31, "Hf182–O192": 3.11}}, {"eV_higher": 0.73, "net_spin_moment_mu_B": 0, "new_bonds_angstrom": {"O122–Si264": 1.63, "O129–Si264": 1.62, "O137–Si264": 1.66, "O230–Si264": 1.67}, "broken_bonds_angstrom": {"In21–O137": 3.03, "Zn37–O137": 2.77, "Hf182–O192": 3.01}}, {"eV_higher": 0.96, "net_spin_moment_mu_B": 0, "new_bonds_angstrom": {"Ga7–O87": 1.96, "Zn24–O78": 2.15, "O122–Si264": 1.63, "O129–Si264": 1.62, "O137–Si264": 1.61, "O230–Si264": 1.72, "O230–H265": 1.0}, "broken_bonds_angstrom": {"Ga7–O230": 3.11, "Zn25–O87": 3.36, "Zn37–O137": 2.75, "Hf182–O192": 2.98}}, {"eV_higher": 1.03, "net_spin_moment_mu_B": 0, "new_bonds_angstrom": {"In14–O122": 2.38, "In20–O97": 2.19, "Zn24–O78": 1.99, "O68–Si264": 1.65, "O83–H265": 0.98, "O122–Si264": 1.61, "O129–Si264": 1.63, "O230–Si264": 1.65}, "broken_bonds_angstrom": {"In14–O97": 3.76, "In15–O83": 3.45, "In20–O122": 3.46, "Zn24–O68": 2.96, "Zn36–O68": 3.19, "Hf182–O192": 3.05}}, {"eV_higher": 1.12, "net_spin_moment_mu_B": 0, "new_bonds_angstrom": {"In20–O97": 2.22, "Zn24–O78": 2.13, "O68–Si264": 1.92, "O83–H265": 0.98, "O122–Si264": 1.66, "O129–Si264": 1.65, "O137–Si264": 1.75, "O230–Si264": 1.71}, "broken_bonds_angstrom": {"In14–O97": 3.72, "In15–O83": 3.06, "In20–O122": 2.73, "Zn36–O68": 3.18, "Zn37–O137": 3.0, "Hf182–O192": 3.05}}]}}, "charges_tried_and_not_held_with_the_passivant": {"r²SCAN": {"0": "an electron lay in the stack's own empty states, wholly or in part"}}, "run_times": ["r²SCAN relaxation in our DFT code, 50 runs (263 to 264 atoms): 108 to 1,607 s each on 16 vCPUs (AMD EPYC, Intel Xeon).", "search of the defect's forms with the learned potential PET-MAD, 6 runs (263 to 264 atoms): 197 to 769 s each on 16 vCPUs (AMD EPYC, Intel Xeon).", "r²SCAN single point with a search for lower states in our DFT code, 6 runs (263 to 264 atoms): 173 to 360 s each on 32 vCPUs (AMD EPYC, Intel Xeon).", "r²SCAN rough single points on the proposed forms in our DFT code, 19 runs (263 to 264 atoms): 45 to 510 s each on 16 vCPUs (AMD EPYC, Intel Xeon).", "relaxations with a learned potential, and not DFT, 9 runs (263 to 264 atoms): 8 to 17 s each on one shared H100.", "HSE06 relaxation in our DFT code, 7 runs (263 to 264 atoms): 25 to 180 s each on one H200.", "HSE06 single point with a search for lower states in our DFT code (263 atoms): 1,211 s on 32 vCPUs (AMD EPYC).", "HSE06 single point with a search for lower states in our DFT code, 3 runs (263 to 264 atoms): 60 s each on one H200.", "HISS single point with a search for lower states in our DFT code, 2 runs (263 to 264 atoms): 85 to 125 s each on one H200.", "HISS single point with a search for lower states in our DFT code (263 atoms): 1,617 s on 32 vCPUs (AMD EPYC).", "TASK single point with a search for lower states in our DFT code, 2 runs (263 atoms): 174 to 364 s each on 32 vCPUs (AMD EPYC, Intel Xeon).", "r²SCAN relaxation in our DFT code, 4 runs (264 atoms): 20 to 30 s each on one H100.", "HSE06 relaxation in our DFT code, 3 runs (264 atoms): 27 to 32 s each on one H100.", "r²SCAN displacements of hydrogen in our DFT code (264 atoms): 1,188 s on 16 vCPUs (Intel Xeon).", "HSE06 single point with a search for lower states in our DFT code (264 atoms): 64 s on one H100."]}